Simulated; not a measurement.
{"formula": "Sr2Ca(AsO4)2", "space_group": "R-3m", "property": "effective masses", "method": {"name": "r²SCAN without spin–orbit coupling or phonons, as the bare bands' conductivity masses, averaged over each edge's carriers at 300 K", "program": "The DFT code and BoltzTraP2 26.3.1", "known_error": "We have no test on bands as narrow as its holes', whose masses depend strongly on the functional, and whose real carriers often hop as small polarons, while in our tests the electrons' masses of 12 semiconductors were 8% off HSE06's."}, "notes": ["A carrier's mass is the harmonic mean over directions.", "The distance to the next band is the least at one k-point, among the states within 0.1 eV of the edge.", "Coordinates of k are in the reciprocal axes of the conventional cell.", "The remaining notes are on the crystal's structure and ground state.", "The gap in r²SCAN is typically 20 to 30% too narrow, by our tests."], "structure": {"cell": {"a": 5.554, "c": 19.77}, "sites": [["Sr", "6c", 0, 0, 0.2015], ["Ca", "3a", 0, 0, 0], ["As", "6c", 0, 0, 0.4035], ["O", "6c", 0, 0, 0.3193], ["O", "18h", 0.1669, 0.8331, 0.0982]], "relaxed_in": "r²SCAN", "starting_structure": "a calculated one, made by putting other elements into a structure from the Materials Project or the Crystallography Open Database and relaxing it with the learned potential PET-OMat"}, "values": {"electron_mass_mₑ": 0.44, "electron_masses_by_direction_mₑ": {"in the ab plane": 0.43, "along c": 0.47}, "electron_density_of_states_mass_mₑ": 0.43, "effective_density_of_conduction_states_at_300_K_per_cm3": 7.1e+18, "conduction_bottom_at": "Γ", "distance_to_the_next_conduction_band_eV": 1.07, "hole_mass_mₑ": 3.6, "hole_masses_by_direction_mₑ": {"in the ab plane": 5.4, "along c": 2.1}, "hole_density_of_states_mass_mₑ": 6.4, "effective_density_of_valence_states_at_300_K_per_cm3": 4.1e+20, "valence_top_at": "zone-boundary point k = (0, 0, 1.5)", "distance_to_the_next_valence_band_eV": 0.0}, "ground_state": {"method": "r²SCAN", "program": "dft", "energy_above_hull_meV_per_atom": 18, "magnetic_order": "none"}, "notes_on_the_results": {"notes": ["Two bands meet at the valence top."]}, "run_times": {"this_property": ["r²SCAN single point with band energies, 2 runs (13 atoms, 4×4×4 k-mesh): 7 s (bands at 3 k-points) and 13 s (bands at 40 k-points) on 4 vCPUs (AMD EPYC).", "r²SCAN single point with band energies, 4 runs (13 atoms, 4×4×4 k-mesh): from 8 s (bands at 228 k-points) to 14 s (bands at 118 k-points) on 16 vCPUs, summing to 44 s.", "BoltzTraP2, band interpolation and Boltzmann transport (13 atoms, 7 bands, 349 irreducible k-points): 18 s on 4 vCPUs (Intel Xeon).", "Together these used 14 vCPU-minutes."]}}